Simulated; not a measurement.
{"formula": "PdZr2Te4", "space_group": "C2/m", "property": "electric field gradients and quadrupole couplings", "method": {"name": "r²SCAN+rVV10", "program": "our DFT code", "known_error": "In our tests on 74 crystals, 83 quadrupole couplings of various elements lay typically 10% from the measured ones, and within 25% four times in five, though small ones can be far off."}, "notes": ["The gradients are for atoms at rest. Vzz is the tensor's principal value of largest size. A coupling is the size of eQVzz/h, for the isotope's tabulated quadrupole moment Q (Stone, IAEA, INDC(NDS)-0833, 2021). A site's number counts its element's sites in the structure's order.", "Spin–orbit coupling is left out, which can move the gradients at and beside Te. In our tests it moved some heavy elements' by next to nothing, and Bi's in Bi₂Se₃ by over half.", "The gradient at Pd is what is left of large parts that cancel. In our repeats of gradients over 0.3 × 10²¹ V/m² that passed our other checks, our DFT code's and VASP's sizes differed by over a quarter at 3 of 36 sites of Pd and 12 of 55 of Pt."], "caution": "Some of these results are doubtful; see the notes after them.", "values": {"sites": {"Pd": {"Vzz_1e21_V_per_m2": 1.16, "asymmetry": 0.46, "Vzz_axis": "at 44° to its shortest bond (to Te)", "isotope": "105Pd", "quadrupole_coupling_size_MHz": 18.4, "highest_NQR_line_MHz": 5.33}, "Zr": {"Vzz_1e21_V_per_m2": -3.43, "asymmetry": 0.1, "isotope": "91Zr", "quadrupole_coupling_size_MHz": 14.6, "highest_NQR_line_MHz": 4.37}, "Te1": {"Vzz_1e21_V_per_m2": 13.3, "asymmetry": 0.03}, "Te2": {"Vzz_1e21_V_per_m2": -13.5, "asymmetry": 0.15}}}, "structure": {"cell": {"a": 14.947, "b": 4.014, "c": 6.907, "beta": 117.4}, "sites": [["Pd", "2a", 0, 0, 0], ["Zr", "4i", 0.248, 0, 0.2557], ["Te", "4i", 0.1156, 0, 0.4563], ["Te", "4i", 0.3819, 0, 0.0543]], "relaxed_in": "r²SCAN+rVV10", "starting_structure": "a calculated one from the Alexandria database"}, "ground_state": {"method": "r²SCAN+rVV10", "program": "our DFT code", "energy_above_hull_meV_per_atom": 43, "magnetic_order": "none"}, "notes_on_the_results": {"notes": ["At Pd, a coarser mesh of k-points changes the gradient by 6%.", "By Löwdin's projections, Pd's d orbitals hold 9.38 electrons, and dxy + dx²−y² − (dxz + dyz)/2 − dz² is +0.06, with z along the axis of Vzz. These counts move charge from anions to cations, so they compare only between sites with like neighbours, and to about 0.03 electron. A positive imbalance makes Vzz more positive, but uneven p orbitals, which aren't counted, often outweigh it.", "At Zr, Te1 and Te2, a coarser mesh of k-points may change the gradient by up to a quarter, or by 0.04 × 10²¹ V/m² where it is small."]}, "run_times": {"this_property": ["Our DFT code, r²SCAN+rVV10 single point with electric field gradients, 2 runs (7 atoms): 12 s (1,024 k-points) and 31 s (2,304 k-points) on 16 vCPUs (AMD EPYC).", "Our DFT code, r²SCAN+rVV10 single point (7 atoms, 480 k-points): 16 s on 16 vCPUs (AMD EPYC).", "Together these used 16 vCPU-minutes."]}}